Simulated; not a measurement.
{"series": "H beside an impurity on one Si site of 4H-SiC (at Si141) in a stack of nitrided SiO₂ on 4H-SiC(11-20), by the impurity", "what_changes": "the impurity", "about": "These values are gathered from the members' own records, and the series may have further members that aren't given here. A pair of members is compared in the methods that have both. The methods disagree on it if two put it in opposite orders, each by more than any stated margin, and it's otherwise too close to tell if one is within that margin. Signs are counted likewise. A percentage is null where the mean size is within the margin. Agreement between methods doesn't show that they're right.", "quantities": [{"quantity": "the binding energy against the free atoms or radicals, in eV, with the Fermi level at mid-gap in 4H-SiC", "methods_and_checks": ["Plane-wave PAW DFT, with waves that fade out about a cutoff of 510 eV and end at 561, the one k-point (¼, ¼, ¼) and 0.01 eV of Gaussian smearing. The meta-GGA r²SCAN and the screened hybrid HSE06 each relaxed all the atoms, at a fixed lattice. The learned potential PET-MAD proposed the forms. Each defect is in its lowest held charge, and a group such as OH is whole unless a note says otherwise. A layer's band edges are calculated apart, in the same functional on a k-mesh, and lined up by the potential at its inner atoms. They are the bulk material's, and lack a thin layer's confinement, though a monolayer's are those of the lone sheet. A crystal's have r²SCAN's shift from spin–orbit coupling, which nothing else has, and a glass's lie in the tails of its bands. Against 10 measured activation energies of H₂'s reaction with dangling bonds and of the H's loss, with zero-point terms, HSE06 was 0.35 eV off on average (16% of their size). That missed our marks, but beat predicting no change between like cases. The others' mean misses were: HISS 0.36 eV (17%), r²SCAN 0.39 eV (18%). At the Si and Ge of a channel, its barriers counted from H₂ in the gas were on average 0.33 eV too low (21%), and its energies to free an H atom 0.48 eV too high (18%). Some of the measured barriers count from H₂ dissolved in the oxide, which could move that first error by 0.1 eV (6%) either way. Those are all in Si, SiGe, SiC or SiO₂, and no other material's, passivant's or step's energy was checked. r²SCAN's anharmonic X–H stretches were on average 2.6% from 12 measured ones, some of them on free surfaces. That failed our check, as it did no better between like cases than predicting no change. Against 10 measured levels of dangling bonds at Si and SiC under SiO₂, HSE06 was 0.58 eV off on average (28% of the gap). That failed our check, as it did no better between like cases than predicting no change. On Si its +1/0 levels were on average 0.31 eV too low (28%), and its 0/−1 levels 0.13 eV too high (12%). On SiC those of a C adatom over a second-layer C, which may not be the measured centre, were 2.01 eV too high (62%). On the hollow site, which was tried afterwards, its +1/0 level was 0.43 eV too low (13%), and its 0/−1 level 0.92 eV too high (28%). Against 46 measured levels of main-group defects in bulk crystals, placed in the middle of such stacks' channels, HSE06 gave a value for 43, and was 0.13 eV off on average (7% of the gap). That missed our marks, but beat predicting no change between like cases. Against 24 measured levels of transition metals placed likewise, HSE06 was 0.18 eV off on average (13% of the gap). That passed our check. Against 9 measured levels in insulators, which are less surely assigned, HSE06 gave a value for 7, and was 0.54 eV off on average (8% of the insulator's calculated gap), mostly too low. That missed our marks, but beat predicting no change between like cases. Against 36 measured valence offsets at insulators, HSE06 was 0.73 eV off on average (36% of their size), mostly too low. That missed our marks, but beat predicting no change between like cases. HSE06's isotropic hyperfine couplings were a median of 22% from 9 measured ones. That missed our marks, but beat predicting no change between like cases."], "members": [{"member": "Al", "note": "At mid-gap HSE06 has the charge −1 when bare, and 0 with the passivant. In HSE06's charge −1 the passivant is beyond a covalent bond's length from every atom of the stack.", "HSE06": 2.99, "HISS": 3.1, "r²SCAN": 2.83}, {"member": "B", "note": "At mid-gap HSE06 has the charge −1 when bare, and 0 with the passivant. Bare: In charge +1 the atoms ended in different forms in HSE06 and r²SCAN, so part of their difference is one of structure.", "HSE06": 3.22, "HISS": 3.34, "r²SCAN": 3.09}, {"member": "C", "note": "At mid-gap HSE06 has the charge 0 when bare, and +1 with the passivant. In HSE06's charge +1 and 0 the passivant isn't bonded to C252, as it is in the rest. A level between the two sorts moves the passivant, which may have a barrier.", "HSE06": 2.51, "HISS": 2.55, "r²SCAN": 2.58}, {"member": "N", "note": "At mid-gap HSE06 has the charge +1 when bare, and 0 with the passivant. In HSE06's charge +2, +1 and 0 the passivant isn't bonded to N252, as it is in the rest. A level between the two sorts moves the passivant, which may have a barrier. Bare: In HSE06 these atoms have left their sites in the clean stack, by up to 2.4 Å: in charge +1 and 0, N252 and C142. The energies and levels of such a charge include that rearrangement. With the passivant: In HSE06 these atoms have left their sites in the clean stack, by up to 2.4 Å: in charge +2, +1 and 0, N252 and C142. The energies and levels of such a charge include that rearrangement.", "HSE06": 3.03, "HISS": 3.17, "r²SCAN": 3.12}, {"member": "P", "note": "At mid-gap HSE06 has the charge +1 when bare, and +2 with the passivant. ", "HSE06": 1.76, "HISS": 1.78, "r²SCAN": 1.64}], "agreement": {"margin": 0.05, "all methods": {"on_each_member's_sign": {"agree": 5, "disagree": 0}, "on_each_pair's_order": {"agree": 8, "disagree": 0, "too_close_to_tell": 2}}, "HISS against HSE06": {"on_each_member's_sign": {"agree": 5, "disagree": 0}, "on_each_pair's_order": {"agree": 9, "disagree": 0, "too_close_to_tell": 1}, "mean_difference": 0.086, "mean_absolute_difference_as_percent_of_the_mean_size": 3.2, "mean_absolute_difference_in_changes_between_members_as_percent_of_their_mean_size": 9.3}, "r²SCAN against HSE06": {"on_each_member's_sign": {"agree": 5, "disagree": 0}, "on_each_pair's_order": {"agree": 8, "disagree": 0, "too_close_to_tell": 2}, "mean_difference": -0.05, "mean_absolute_difference_as_percent_of_the_mean_size": 4.2, "mean_absolute_difference_in_changes_between_members_as_percent_of_their_mean_size": 20.3}}}, {"quantity": "the energy that passivation takes up, in eV, with atoms exchanged with their elements and the Fermi level at mid-gap in 4H-SiC", "methods_and_checks": ["Plane-wave PAW DFT, with waves that fade out about a cutoff of 510 eV and end at 561, the one k-point (¼, ¼, ¼) and 0.01 eV of Gaussian smearing. The meta-GGA r²SCAN and the screened hybrid HSE06 each relaxed all the atoms, at a fixed lattice. The learned potential PET-MAD proposed the forms. Each defect is in its lowest held charge, and a group such as OH is whole unless a note says otherwise. A layer's band edges are calculated apart, in the same functional on a k-mesh, and lined up by the potential at its inner atoms. They are the bulk material's, and lack a thin layer's confinement, though a monolayer's are those of the lone sheet. A crystal's have r²SCAN's shift from spin–orbit coupling, which nothing else has, and a glass's lie in the tails of its bands. Against 10 measured activation energies of H₂'s reaction with dangling bonds and of the H's loss, with zero-point terms, HSE06 was 0.35 eV off on average (16% of their size). That missed our marks, but beat predicting no change between like cases. The others' mean misses were: HISS 0.36 eV (17%), r²SCAN 0.39 eV (18%). At the Si and Ge of a channel, its barriers counted from H₂ in the gas were on average 0.33 eV too low (21%), and its energies to free an H atom 0.48 eV too high (18%). Some of the measured barriers count from H₂ dissolved in the oxide, which could move that first error by 0.1 eV (6%) either way. Those are all in Si, SiGe, SiC or SiO₂, and no other material's, passivant's or step's energy was checked. r²SCAN's anharmonic X–H stretches were on average 2.6% from 12 measured ones, some of them on free surfaces. That failed our check, as it did no better between like cases than predicting no change. Against 10 measured levels of dangling bonds at Si and SiC under SiO₂, HSE06 was 0.58 eV off on average (28% of the gap). That failed our check, as it did no better between like cases than predicting no change. On Si its +1/0 levels were on average 0.31 eV too low (28%), and its 0/−1 levels 0.13 eV too high (12%). On SiC those of a C adatom over a second-layer C, which may not be the measured centre, were 2.01 eV too high (62%). On the hollow site, which was tried afterwards, its +1/0 level was 0.43 eV too low (13%), and its 0/−1 level 0.92 eV too high (28%). Against 46 measured levels of main-group defects in bulk crystals, placed in the middle of such stacks' channels, HSE06 gave a value for 43, and was 0.13 eV off on average (7% of the gap). That missed our marks, but beat predicting no change between like cases. Against 24 measured levels of transition metals placed likewise, HSE06 was 0.18 eV off on average (13% of the gap). That passed our check. Against 9 measured levels in insulators, which are less surely assigned, HSE06 gave a value for 7, and was 0.54 eV off on average (8% of the insulator's calculated gap), mostly too low. That missed our marks, but beat predicting no change between like cases. Against 36 measured valence offsets at insulators, HSE06 was 0.73 eV off on average (36% of their size), mostly too low. That missed our marks, but beat predicting no change between like cases. HSE06's isotropic hyperfine couplings were a median of 22% from 9 measured ones. That missed our marks, but beat predicting no change between like cases."], "members": [{"member": "Al", "note": "At mid-gap HSE06 has the charge −1 when bare, and 0 with the passivant. In HSE06's charge −1 the passivant is beyond a covalent bond's length from every atom of the stack.", "HSE06": -0.73, "HISS": -0.84, "r²SCAN": -0.5}, {"member": "B", "note": "At mid-gap HSE06 has the charge −1 when bare, and 0 with the passivant. Bare: In charge +1 the atoms ended in different forms in HSE06 and r²SCAN, so part of their difference is one of structure.", "HSE06": -0.96, "HISS": -1.08, "r²SCAN": -0.75}, {"member": "C", "note": "At mid-gap HSE06 has the charge 0 when bare, and +1 with the passivant. In HSE06's charge +1 and 0 the passivant isn't bonded to C252, as it is in the rest. A level between the two sorts moves the passivant, which may have a barrier.", "HSE06": -0.25, "HISS": -0.28, "r²SCAN": -0.25}, {"member": "N", "note": "At mid-gap HSE06 has the charge +1 when bare, and 0 with the passivant. In HSE06's charge +2, +1 and 0 the passivant isn't bonded to N252, as it is in the rest. A level between the two sorts moves the passivant, which may have a barrier. Bare: In HSE06 these atoms have left their sites in the clean stack, by up to 2.4 Å: in charge +1 and 0, N252 and C142. The energies and levels of such a charge include that rearrangement. With the passivant: In HSE06 these atoms have left their sites in the clean stack, by up to 2.4 Å: in charge +2, +1 and 0, N252 and C142. The energies and levels of such a charge include that rearrangement.", "HSE06": -0.76, "HISS": -0.91, "r²SCAN": -0.78}, {"member": "P", "note": "At mid-gap HSE06 has the charge +1 when bare, and +2 with the passivant. ", "HSE06": 0.51, "HISS": 0.49, "r²SCAN": 0.7}], "agreement": {"margin": 0.05, "all methods": {"on_each_member's_sign": {"agree": 5, "disagree": 0}, "on_each_pair's_order": {"agree": 8, "disagree": 0, "too_close_to_tell": 2}}, "HISS against HSE06": {"on_each_member's_sign": {"agree": 5, "disagree": 0}, "on_each_pair's_order": {"agree": 9, "disagree": 0, "too_close_to_tell": 1}, "mean_difference": -0.086, "mean_absolute_difference_as_percent_of_the_mean_size": 13.4, "mean_absolute_difference_in_changes_between_members_as_percent_of_their_mean_size": 10.1}, "r²SCAN against HSE06": {"on_each_member's_sign": {"agree": 5, "disagree": 0}, "on_each_pair's_order": {"agree": 8, "disagree": 0, "too_close_to_tell": 2}, "mean_difference": 0.122, "mean_absolute_difference_as_percent_of_the_mean_size": 20.2, "mean_absolute_difference_in_changes_between_members_as_percent_of_their_mean_size": 20.6}}}, {"quantity": "the level 0/−1 with the passivant, in eV over the valence edge of 4H-SiC", "methods_and_checks": ["Plane-wave PAW DFT, with waves that fade out about a cutoff of 510 eV and end at 561, the one k-point (¼, ¼, ¼) and 0.01 eV of Gaussian smearing. The meta-GGA r²SCAN and the screened hybrid HSE06 each relaxed all the atoms, at a fixed lattice. The learned potential PET-MAD proposed the forms. Each defect is in its lowest held charge, and a group such as OH is whole unless a note says otherwise. A layer's band edges are calculated apart, in the same functional on a k-mesh, and lined up by the potential at its inner atoms. They are the bulk material's, and lack a thin layer's confinement, though a monolayer's are those of the lone sheet. A crystal's have r²SCAN's shift from spin–orbit coupling, which nothing else has, and a glass's lie in the tails of its bands. Against 10 measured activation energies of H₂'s reaction with dangling bonds and of the H's loss, with zero-point terms, HSE06 was 0.35 eV off on average (16% of their size). That missed our marks, but beat predicting no change between like cases. The others' mean misses were: HISS 0.36 eV (17%), r²SCAN 0.39 eV (18%). At the Si and Ge of a channel, its barriers counted from H₂ in the gas were on average 0.33 eV too low (21%), and its energies to free an H atom 0.48 eV too high (18%). Some of the measured barriers count from H₂ dissolved in the oxide, which could move that first error by 0.1 eV (6%) either way. Those are all in Si, SiGe, SiC or SiO₂, and no other material's, passivant's or step's energy was checked. r²SCAN's anharmonic X–H stretches were on average 2.6% from 12 measured ones, some of them on free surfaces. That failed our check, as it did no better between like cases than predicting no change. Against 10 measured levels of dangling bonds at Si and SiC under SiO₂, HSE06 was 0.58 eV off on average (28% of the gap). That failed our check, as it did no better between like cases than predicting no change. On Si its +1/0 levels were on average 0.31 eV too low (28%), and its 0/−1 levels 0.13 eV too high (12%). On SiC those of a C adatom over a second-layer C, which may not be the measured centre, were 2.01 eV too high (62%). On the hollow site, which was tried afterwards, its +1/0 level was 0.43 eV too low (13%), and its 0/−1 level 0.92 eV too high (28%). Against 46 measured levels of main-group defects in bulk crystals, placed in the middle of such stacks' channels, HSE06 gave a value for 43, and was 0.13 eV off on average (7% of the gap). That missed our marks, but beat predicting no change between like cases. Against 24 measured levels of transition metals placed likewise, HSE06 was 0.18 eV off on average (13% of the gap). That passed our check. Against 9 measured levels in insulators, which are less surely assigned, HSE06 gave a value for 7, and was 0.54 eV off on average (8% of the insulator's calculated gap), mostly too low. That missed our marks, but beat predicting no change between like cases. Against 36 measured valence offsets at insulators, HSE06 was 0.73 eV off on average (36% of their size), mostly too low. That missed our marks, but beat predicting no change between like cases. HSE06's isotropic hyperfine couplings were a median of 22% from 9 measured ones. That missed our marks, but beat predicting no change between like cases."], "members": [{"member": "Al", "note": "In HSE06 these two charges are never the lowest together. In HSE06's charge −1 the passivant is beyond a covalent bond's length from every atom of the stack.", "HSE06": 4.9, "HISS": 5.29, "TASK": 4.74, "r²SCAN": 4.28}, {"member": "B", "note": "In HSE06 these two charges are never the lowest together. Bare: In charge +1 the atoms ended in different forms in HSE06 and r²SCAN, so part of their difference is one of structure.", "HSE06": 3.69, "HISS": 4.1, "TASK": 3.34, "r²SCAN": 3.15}, {"member": "C", "note": "In HSE06's charge +1 and 0 the passivant isn't bonded to C252, as it is in the rest. A level between the two sorts moves the passivant, which may have a barrier.", "HSE06": 2.53, "HISS": 2.93, "TASK": 2.22, "r²SCAN": 2.11}, {"member": "N", "note": "In HSE06 these two charges are never the lowest together. In HSE06's charge +2, +1 and 0 the passivant isn't bonded to N252, as it is in the rest. A level between the two sorts moves the passivant, which may have a barrier. Bare: In HSE06 these atoms have left their sites in the clean stack, by up to 2.4 Å: in charge +1 and 0, N252 and C142. The energies and levels of such a charge include that rearrangement. With the passivant: In HSE06 these atoms have left their sites in the clean stack, by up to 2.4 Å: in charge +2, +1 and 0, N252 and C142. The energies and levels of such a charge include that rearrangement.", "HSE06": 5.84, "HISS": 6.47, "TASK": 5.43, "r²SCAN": 5.13}], "agreement": {"margin": 0.05, "HISS against HSE06": {"on_each_member's_sign": {"agree": 4, "disagree": 0}, "on_each_pair's_order": {"agree": 6, "disagree": 0}, "mean_difference": 0.457, "mean_absolute_difference_as_percent_of_the_mean_size": 10.8, "mean_absolute_difference_in_changes_between_members_as_percent_of_their_mean_size": 6.6}, "TASK against HSE06": {"on_each_member's_sign": {"agree": 4, "disagree": 0}, "on_each_pair's_order": {"agree": 6, "disagree": 0}, "mean_difference": -0.307, "mean_absolute_difference_as_percent_of_the_mean_size": 7.3, "mean_absolute_difference_in_changes_between_members_as_percent_of_their_mean_size": 7.1}, "r²SCAN against HSE06": {"on_each_member's_sign": {"agree": 4, "disagree": 0}, "on_each_pair's_order": {"agree": 6, "disagree": 0}, "mean_difference": -0.573, "mean_absolute_difference_as_percent_of_the_mean_size": 13.5, "mean_absolute_difference_in_changes_between_members_as_percent_of_their_mean_size": 8.5}}}, {"quantity": "the level 0/−2 with the passivant, in eV over the valence edge of 4H-SiC", "methods_and_checks": ["Plane-wave PAW DFT, with waves that fade out about a cutoff of 510 eV and end at 561, the one k-point (¼, ¼, ¼) and 0.01 eV of Gaussian smearing. The meta-GGA r²SCAN and the screened hybrid HSE06 each relaxed all the atoms, at a fixed lattice. The learned potential PET-MAD proposed the forms. Each defect is in its lowest held charge, and a group such as OH is whole unless a note says otherwise. A layer's band edges are calculated apart, in the same functional on a k-mesh, and lined up by the potential at its inner atoms. They are the bulk material's, and lack a thin layer's confinement, though a monolayer's are those of the lone sheet. A crystal's have r²SCAN's shift from spin–orbit coupling, which nothing else has, and a glass's lie in the tails of its bands. Against 10 measured activation energies of H₂'s reaction with dangling bonds and of the H's loss, with zero-point terms, HSE06 was 0.35 eV off on average (16% of their size). That missed our marks, but beat predicting no change between like cases. The others' mean misses were: HISS 0.36 eV (17%), r²SCAN 0.39 eV (18%). At the Si and Ge of a channel, its barriers counted from H₂ in the gas were on average 0.33 eV too low (21%), and its energies to free an H atom 0.48 eV too high (18%). Some of the measured barriers count from H₂ dissolved in the oxide, which could move that first error by 0.1 eV (6%) either way. Those are all in Si, SiGe, SiC or SiO₂, and no other material's, passivant's or step's energy was checked. r²SCAN's anharmonic X–H stretches were on average 2.6% from 12 measured ones, some of them on free surfaces. That failed our check, as it did no better between like cases than predicting no change. Against 10 measured levels of dangling bonds at Si and SiC under SiO₂, HSE06 was 0.58 eV off on average (28% of the gap). That failed our check, as it did no better between like cases than predicting no change. On Si its +1/0 levels were on average 0.31 eV too low (28%), and its 0/−1 levels 0.13 eV too high (12%). On SiC those of a C adatom over a second-layer C, which may not be the measured centre, were 2.01 eV too high (62%). On the hollow site, which was tried afterwards, its +1/0 level was 0.43 eV too low (13%), and its 0/−1 level 0.92 eV too high (28%). Against 46 measured levels of main-group defects in bulk crystals, placed in the middle of such stacks' channels, HSE06 gave a value for 43, and was 0.13 eV off on average (7% of the gap). That missed our marks, but beat predicting no change between like cases. Against 24 measured levels of transition metals placed likewise, HSE06 was 0.18 eV off on average (13% of the gap). That passed our check. Against 9 measured levels in insulators, which are less surely assigned, HSE06 gave a value for 7, and was 0.54 eV off on average (8% of the insulator's calculated gap), mostly too low. That missed our marks, but beat predicting no change between like cases. Against 36 measured valence offsets at insulators, HSE06 was 0.73 eV off on average (36% of their size), mostly too low. That missed our marks, but beat predicting no change between like cases. HSE06's isotropic hyperfine couplings were a median of 22% from 9 measured ones. That missed our marks, but beat predicting no change between like cases."], "members": [{"member": "Al", "note": "In HSE06's charge −1 the passivant is beyond a covalent bond's length from every atom of the stack.", "HSE06": 3.56, "HISS": 3.98, "TASK": 3.27, "r²SCAN": 3.06}, {"member": "B", "note": "Bare: In charge +1 the atoms ended in different forms in HSE06 and r²SCAN, so part of their difference is one of structure.", "HSE06": 3.68, "HISS": 4.12, "TASK": 3.41, "r²SCAN": 3.19}, {"member": "N", "note": "In HSE06's charge +2, +1 and 0 the passivant isn't bonded to N252, as it is in the rest. A level between the two sorts moves the passivant, which may have a barrier. Bare: In HSE06 these atoms have left their sites in the clean stack, by up to 2.4 Å: in charge +1 and 0, N252 and C142. The energies and levels of such a charge include that rearrangement. With the passivant: In HSE06 these atoms have left their sites in the clean stack, by up to 2.4 Å: in charge +2, +1 and 0, N252 and C142. The energies and levels of such a charge include that rearrangement.", "HSE06": 4.36, "HISS": 4.85, "TASK": 3.99, "r²SCAN": 3.83}], "agreement": {"margin": 0.05, "HISS against HSE06": {"on_each_member's_sign": {"agree": 3, "disagree": 0}, "on_each_pair's_order": {"agree": 3, "disagree": 0}, "mean_difference": 0.45, "mean_absolute_difference_as_percent_of_the_mean_size": 11.6, "mean_absolute_difference_in_changes_between_members_as_percent_of_their_mean_size": 8.7}, "TASK against HSE06": {"on_each_member's_sign": {"agree": 3, "disagree": 0}, "on_each_pair's_order": {"agree": 3, "disagree": 0}, "mean_difference": -0.31, "mean_absolute_difference_as_percent_of_the_mean_size": 8.0, "mean_absolute_difference_in_changes_between_members_as_percent_of_their_mean_size": 12.5}, "r²SCAN against HSE06": {"on_each_member's_sign": {"agree": 3, "disagree": 0}, "on_each_pair's_order": {"agree": 3, "disagree": 0}, "mean_difference": -0.507, "mean_absolute_difference_as_percent_of_the_mean_size": 13.1, "mean_absolute_difference_in_changes_between_members_as_percent_of_their_mean_size": 5.0}}}, {"quantity": "the level −1/−2 with the passivant, in eV over the valence edge of 4H-SiC", "methods_and_checks": ["Plane-wave PAW DFT, with waves that fade out about a cutoff of 510 eV and end at 561, the one k-point (¼, ¼, ¼) and 0.01 eV of Gaussian smearing. The meta-GGA r²SCAN and the screened hybrid HSE06 each relaxed all the atoms, at a fixed lattice. The learned potential PET-MAD proposed the forms. Each defect is in its lowest held charge, and a group such as OH is whole unless a note says otherwise. A layer's band edges are calculated apart, in the same functional on a k-mesh, and lined up by the potential at its inner atoms. They are the bulk material's, and lack a thin layer's confinement, though a monolayer's are those of the lone sheet. A crystal's have r²SCAN's shift from spin–orbit coupling, which nothing else has, and a glass's lie in the tails of its bands. Against 10 measured activation energies of H₂'s reaction with dangling bonds and of the H's loss, with zero-point terms, HSE06 was 0.35 eV off on average (16% of their size). That missed our marks, but beat predicting no change between like cases. The others' mean misses were: HISS 0.36 eV (17%), r²SCAN 0.39 eV (18%). At the Si and Ge of a channel, its barriers counted from H₂ in the gas were on average 0.33 eV too low (21%), and its energies to free an H atom 0.48 eV too high (18%). Some of the measured barriers count from H₂ dissolved in the oxide, which could move that first error by 0.1 eV (6%) either way. Those are all in Si, SiGe, SiC or SiO₂, and no other material's, passivant's or step's energy was checked. r²SCAN's anharmonic X–H stretches were on average 2.6% from 12 measured ones, some of them on free surfaces. That failed our check, as it did no better between like cases than predicting no change. Against 10 measured levels of dangling bonds at Si and SiC under SiO₂, HSE06 was 0.58 eV off on average (28% of the gap). That failed our check, as it did no better between like cases than predicting no change. On Si its +1/0 levels were on average 0.31 eV too low (28%), and its 0/−1 levels 0.13 eV too high (12%). On SiC those of a C adatom over a second-layer C, which may not be the measured centre, were 2.01 eV too high (62%). On the hollow site, which was tried afterwards, its +1/0 level was 0.43 eV too low (13%), and its 0/−1 level 0.92 eV too high (28%). Against 46 measured levels of main-group defects in bulk crystals, placed in the middle of such stacks' channels, HSE06 gave a value for 43, and was 0.13 eV off on average (7% of the gap). That missed our marks, but beat predicting no change between like cases. Against 24 measured levels of transition metals placed likewise, HSE06 was 0.18 eV off on average (13% of the gap). That passed our check. Against 9 measured levels in insulators, which are less surely assigned, HSE06 gave a value for 7, and was 0.54 eV off on average (8% of the insulator's calculated gap), mostly too low. That missed our marks, but beat predicting no change between like cases. Against 36 measured valence offsets at insulators, HSE06 was 0.73 eV off on average (36% of their size), mostly too low. That missed our marks, but beat predicting no change between like cases. HSE06's isotropic hyperfine couplings were a median of 22% from 9 measured ones. That missed our marks, but beat predicting no change between like cases."], "members": [{"member": "Al", "note": "In HSE06 these two charges are never the lowest together. In HSE06's charge −1 the passivant is beyond a covalent bond's length from every atom of the stack.", "HSE06": 2.21, "HISS": 2.67, "TASK": 1.8, "r²SCAN": 1.84}, {"member": "B", "note": "In HSE06 these two charges are never the lowest together. Bare: In charge +1 the atoms ended in different forms in HSE06 and r²SCAN, so part of their difference is one of structure.", "HSE06": 3.67, "HISS": 4.14, "TASK": 3.47, "r²SCAN": 3.23}, {"member": "N", "note": "In HSE06 these two charges are never the lowest together. In HSE06's charge +2, +1 and 0 the passivant isn't bonded to N252, as it is in the rest. A level between the two sorts moves the passivant, which may have a barrier. Bare: In HSE06 these atoms have left their sites in the clean stack, by up to 2.4 Å: in charge +1 and 0, N252 and C142. The energies and levels of such a charge include that rearrangement. With the passivant: In HSE06 these atoms have left their sites in the clean stack, by up to 2.4 Å: in charge +2, +1 and 0, N252 and C142. The energies and levels of such a charge include that rearrangement.", "HSE06": 2.87, "HISS": 3.23, "TASK": 2.55, "r²SCAN": 2.53}], "agreement": {"margin": 0.05, "HISS against HSE06": {"on_each_member's_sign": {"agree": 3, "disagree": 0}, "on_each_pair's_order": {"agree": 3, "disagree": 0}, "mean_difference": 0.43, "mean_absolute_difference_as_percent_of_the_mean_size": 14.7, "mean_absolute_difference_in_changes_between_members_as_percent_of_their_mean_size": 7.5}, "TASK against HSE06": {"on_each_member's_sign": {"agree": 3, "disagree": 0}, "on_each_pair's_order": {"agree": 3, "disagree": 0}, "mean_difference": -0.31, "mean_absolute_difference_as_percent_of_the_mean_size": 10.6, "mean_absolute_difference_in_changes_between_members_as_percent_of_their_mean_size": 14.4}, "r²SCAN against HSE06": {"on_each_member's_sign": {"agree": 3, "disagree": 0}, "on_each_pair's_order": {"agree": 3, "disagree": 0}, "mean_difference": -0.383, "mean_absolute_difference_as_percent_of_the_mean_size": 13.1, "mean_absolute_difference_in_changes_between_members_as_percent_of_their_mean_size": 6.8}}}, {"quantity": "the level +2/+1 with the passivant, in eV over the valence edge of 4H-SiC", "methods_and_checks": ["Plane-wave PAW DFT, with waves that fade out about a cutoff of 510 eV and end at 561, the one k-point (¼, ¼, ¼) and 0.01 eV of Gaussian smearing. The meta-GGA r²SCAN and the screened hybrid HSE06 each relaxed all the atoms, at a fixed lattice. The learned potential PET-MAD proposed the forms. Each defect is in its lowest held charge, and a group such as OH is whole unless a note says otherwise. A layer's band edges are calculated apart, in the same functional on a k-mesh, and lined up by the potential at its inner atoms. They are the bulk material's, and lack a thin layer's confinement, though a monolayer's are those of the lone sheet. A crystal's have r²SCAN's shift from spin–orbit coupling, which nothing else has, and a glass's lie in the tails of its bands. Against 10 measured activation energies of H₂'s reaction with dangling bonds and of the H's loss, with zero-point terms, HSE06 was 0.35 eV off on average (16% of their size). That missed our marks, but beat predicting no change between like cases. The others' mean misses were: HISS 0.36 eV (17%), r²SCAN 0.39 eV (18%). At the Si and Ge of a channel, its barriers counted from H₂ in the gas were on average 0.33 eV too low (21%), and its energies to free an H atom 0.48 eV too high (18%). Some of the measured barriers count from H₂ dissolved in the oxide, which could move that first error by 0.1 eV (6%) either way. Those are all in Si, SiGe, SiC or SiO₂, and no other material's, passivant's or step's energy was checked. r²SCAN's anharmonic X–H stretches were on average 2.6% from 12 measured ones, some of them on free surfaces. That failed our check, as it did no better between like cases than predicting no change. Against 10 measured levels of dangling bonds at Si and SiC under SiO₂, HSE06 was 0.58 eV off on average (28% of the gap). That failed our check, as it did no better between like cases than predicting no change. On Si its +1/0 levels were on average 0.31 eV too low (28%), and its 0/−1 levels 0.13 eV too high (12%). On SiC those of a C adatom over a second-layer C, which may not be the measured centre, were 2.01 eV too high (62%). On the hollow site, which was tried afterwards, its +1/0 level was 0.43 eV too low (13%), and its 0/−1 level 0.92 eV too high (28%). Against 46 measured levels of main-group defects in bulk crystals, placed in the middle of such stacks' channels, HSE06 gave a value for 43, and was 0.13 eV off on average (7% of the gap). That missed our marks, but beat predicting no change between like cases. Against 24 measured levels of transition metals placed likewise, HSE06 was 0.18 eV off on average (13% of the gap). That passed our check. Against 9 measured levels in insulators, which are less surely assigned, HSE06 gave a value for 7, and was 0.54 eV off on average (8% of the insulator's calculated gap), mostly too low. That missed our marks, but beat predicting no change between like cases. Against 36 measured valence offsets at insulators, HSE06 was 0.73 eV off on average (36% of their size), mostly too low. That missed our marks, but beat predicting no change between like cases. HSE06's isotropic hyperfine couplings were a median of 22% from 9 measured ones. That missed our marks, but beat predicting no change between like cases."], "members": [{"member": "B", "note": "Bare: In charge +1 the atoms ended in different forms in HSE06 and r²SCAN, so part of their difference is one of structure.", "HSE06": -0.34, "HISS": -0.32, "TASK": -0.44}, {"member": "N", "note": "In HSE06 these two charges are never the lowest together. In HSE06's charge +2, +1 and 0 the passivant isn't bonded to N252, as it is in the rest. A level between the two sorts moves the passivant, which may have a barrier. Bare: In HSE06 these atoms have left their sites in the clean stack, by up to 2.4 Å: in charge +1 and 0, N252 and C142. The energies and levels of such a charge include that rearrangement. With the passivant: In HSE06 these atoms have left their sites in the clean stack, by up to 2.4 Å: in charge +2, +1 and 0, N252 and C142. The energies and levels of such a charge include that rearrangement.", "HSE06": 1.32, "HISS": 1.48, "TASK": 1.06, "r²SCAN": 0.91}, {"member": "P", "note": "In HSE06 these two charges are never the lowest together. ", "HSE06": 2.64, "HISS": 2.99, "TASK": 2.23, "r²SCAN": 2.09}], "agreement": {"margin": 0.05, "HISS against HSE06": {"on_each_member's_sign": {"agree": 3, "disagree": 0}, "on_each_pair's_order": {"agree": 3, "disagree": 0}, "mean_difference": 0.177, "mean_absolute_difference_as_percent_of_the_mean_size": 12.3, "mean_absolute_difference_in_changes_between_members_as_percent_of_their_mean_size": 11.1}, "TASK against HSE06": {"on_each_member's_sign": {"agree": 3, "disagree": 0}, "on_each_pair's_order": {"agree": 3, "disagree": 0}, "mean_difference": -0.257, "mean_absolute_difference_as_percent_of_the_mean_size": 17.9, "mean_absolute_difference_in_changes_between_members_as_percent_of_their_mean_size": 10.4}, "r²SCAN against HSE06": {"on_each_member's_sign": {"agree": 2, "disagree": 0}, "on_each_pair's_order": {"agree": 1, "disagree": 0}, "mean_difference": -0.48, "mean_absolute_difference_as_percent_of_the_mean_size": 24.2, "mean_absolute_difference_in_changes_between_members_as_percent_of_their_mean_size": 10.6}}}, {"quantity": "the level +1/0 with the passivant, in eV over the valence edge of 4H-SiC", "methods_and_checks": ["Plane-wave PAW DFT, with waves that fade out about a cutoff of 510 eV and end at 561, the one k-point (¼, ¼, ¼) and 0.01 eV of Gaussian smearing. The meta-GGA r²SCAN and the screened hybrid HSE06 each relaxed all the atoms, at a fixed lattice. The learned potential PET-MAD proposed the forms. Each defect is in its lowest held charge, and a group such as OH is whole unless a note says otherwise. A layer's band edges are calculated apart, in the same functional on a k-mesh, and lined up by the potential at its inner atoms. They are the bulk material's, and lack a thin layer's confinement, though a monolayer's are those of the lone sheet. A crystal's have r²SCAN's shift from spin–orbit coupling, which nothing else has, and a glass's lie in the tails of its bands. Against 10 measured activation energies of H₂'s reaction with dangling bonds and of the H's loss, with zero-point terms, HSE06 was 0.35 eV off on average (16% of their size). That missed our marks, but beat predicting no change between like cases. The others' mean misses were: HISS 0.36 eV (17%), r²SCAN 0.39 eV (18%). At the Si and Ge of a channel, its barriers counted from H₂ in the gas were on average 0.33 eV too low (21%), and its energies to free an H atom 0.48 eV too high (18%). Some of the measured barriers count from H₂ dissolved in the oxide, which could move that first error by 0.1 eV (6%) either way. Those are all in Si, SiGe, SiC or SiO₂, and no other material's, passivant's or step's energy was checked. r²SCAN's anharmonic X–H stretches were on average 2.6% from 12 measured ones, some of them on free surfaces. That failed our check, as it did no better between like cases than predicting no change. Against 10 measured levels of dangling bonds at Si and SiC under SiO₂, HSE06 was 0.58 eV off on average (28% of the gap). That failed our check, as it did no better between like cases than predicting no change. On Si its +1/0 levels were on average 0.31 eV too low (28%), and its 0/−1 levels 0.13 eV too high (12%). On SiC those of a C adatom over a second-layer C, which may not be the measured centre, were 2.01 eV too high (62%). On the hollow site, which was tried afterwards, its +1/0 level was 0.43 eV too low (13%), and its 0/−1 level 0.92 eV too high (28%). Against 46 measured levels of main-group defects in bulk crystals, placed in the middle of such stacks' channels, HSE06 gave a value for 43, and was 0.13 eV off on average (7% of the gap). That missed our marks, but beat predicting no change between like cases. Against 24 measured levels of transition metals placed likewise, HSE06 was 0.18 eV off on average (13% of the gap). That passed our check. Against 9 measured levels in insulators, which are less surely assigned, HSE06 gave a value for 7, and was 0.54 eV off on average (8% of the insulator's calculated gap), mostly too low. That missed our marks, but beat predicting no change between like cases. Against 36 measured valence offsets at insulators, HSE06 was 0.73 eV off on average (36% of their size), mostly too low. That missed our marks, but beat predicting no change between like cases. HSE06's isotropic hyperfine couplings were a median of 22% from 9 measured ones. That missed our marks, but beat predicting no change between like cases."], "members": [{"member": "B", "note": "Bare: In charge +1 the atoms ended in different forms in HSE06 and r²SCAN, so part of their difference is one of structure.", "HSE06": -0.3, "HISS": 0.03, "TASK": -0.73, "r²SCAN": -0.58}, {"member": "C", "note": "In HSE06's charge +1 and 0 the passivant isn't bonded to C252, as it is in the rest. A level between the two sorts moves the passivant, which may have a barrier.", "HSE06": 1.71, "HISS": 1.89, "TASK": 1.45, "r²SCAN": 1.32}, {"member": "N", "note": "In HSE06 these two charges are never the lowest together. In HSE06's charge +2, +1 and 0 the passivant isn't bonded to N252, as it is in the rest. A level between the two sorts moves the passivant, which may have a barrier. Bare: In HSE06 these atoms have left their sites in the clean stack, by up to 2.4 Å: in charge +1 and 0, N252 and C142. The energies and levels of such a charge include that rearrangement. With the passivant: In HSE06 these atoms have left their sites in the clean stack, by up to 2.4 Å: in charge +2, +1 and 0, N252 and C142. The energies and levels of such a charge include that rearrangement.", "HSE06": 0.61, "HISS": 0.87, "TASK": 0.25, "r²SCAN": 0.27}, {"member": "P", "note": "In HSE06 these two charges are never the lowest together. ", "HSE06": 1.79, "HISS": 2.12, "TASK": 1.57, "r²SCAN": 1.45}], "agreement": {"margin": 0.05, "HISS against HSE06": {"on_each_member's_sign": {"agree": 3, "disagree": 0, "too_close_to_tell": 1}, "on_each_pair's_order": {"agree": 6, "disagree": 0}, "mean_difference": 0.275, "mean_absolute_difference_as_percent_of_the_mean_size": 24.9, "mean_absolute_difference_in_changes_between_members_as_percent_of_their_mean_size": 7.1}, "TASK against HSE06": {"on_each_member's_sign": {"agree": 4, "disagree": 0}, "on_each_pair's_order": {"agree": 6, "disagree": 0}, "mean_difference": -0.318, "mean_absolute_difference_as_percent_of_the_mean_size": 28.8, "mean_absolute_difference_in_changes_between_members_as_percent_of_their_mean_size": 9.9}, "r²SCAN against HSE06": {"on_each_member's_sign": {"agree": 4, "disagree": 0}, "on_each_pair's_order": {"agree": 6, "disagree": 0}, "mean_difference": -0.337, "mean_absolute_difference_as_percent_of_the_mean_size": 30.6, "mean_absolute_difference_in_changes_between_members_as_percent_of_their_mean_size": 4.5}}}, {"quantity": "the level +2/0 with the passivant, in eV over the valence edge of 4H-SiC", "methods_and_checks": ["Plane-wave PAW DFT, with waves that fade out about a cutoff of 510 eV and end at 561, the one k-point (¼, ¼, ¼) and 0.01 eV of Gaussian smearing. The meta-GGA r²SCAN and the screened hybrid HSE06 each relaxed all the atoms, at a fixed lattice. The learned potential PET-MAD proposed the forms. Each defect is in its lowest held charge, and a group such as OH is whole unless a note says otherwise. A layer's band edges are calculated apart, in the same functional on a k-mesh, and lined up by the potential at its inner atoms. They are the bulk material's, and lack a thin layer's confinement, though a monolayer's are those of the lone sheet. A crystal's have r²SCAN's shift from spin–orbit coupling, which nothing else has, and a glass's lie in the tails of its bands. Against 10 measured activation energies of H₂'s reaction with dangling bonds and of the H's loss, with zero-point terms, HSE06 was 0.35 eV off on average (16% of their size). That missed our marks, but beat predicting no change between like cases. The others' mean misses were: HISS 0.36 eV (17%), r²SCAN 0.39 eV (18%). At the Si and Ge of a channel, its barriers counted from H₂ in the gas were on average 0.33 eV too low (21%), and its energies to free an H atom 0.48 eV too high (18%). Some of the measured barriers count from H₂ dissolved in the oxide, which could move that first error by 0.1 eV (6%) either way. Those are all in Si, SiGe, SiC or SiO₂, and no other material's, passivant's or step's energy was checked. r²SCAN's anharmonic X–H stretches were on average 2.6% from 12 measured ones, some of them on free surfaces. That failed our check, as it did no better between like cases than predicting no change. Against 10 measured levels of dangling bonds at Si and SiC under SiO₂, HSE06 was 0.58 eV off on average (28% of the gap). That failed our check, as it did no better between like cases than predicting no change. On Si its +1/0 levels were on average 0.31 eV too low (28%), and its 0/−1 levels 0.13 eV too high (12%). On SiC those of a C adatom over a second-layer C, which may not be the measured centre, were 2.01 eV too high (62%). On the hollow site, which was tried afterwards, its +1/0 level was 0.43 eV too low (13%), and its 0/−1 level 0.92 eV too high (28%). Against 46 measured levels of main-group defects in bulk crystals, placed in the middle of such stacks' channels, HSE06 gave a value for 43, and was 0.13 eV off on average (7% of the gap). That missed our marks, but beat predicting no change between like cases. Against 24 measured levels of transition metals placed likewise, HSE06 was 0.18 eV off on average (13% of the gap). That passed our check. Against 9 measured levels in insulators, which are less surely assigned, HSE06 gave a value for 7, and was 0.54 eV off on average (8% of the insulator's calculated gap), mostly too low. That missed our marks, but beat predicting no change between like cases. Against 36 measured valence offsets at insulators, HSE06 was 0.73 eV off on average (36% of their size), mostly too low. That missed our marks, but beat predicting no change between like cases. HSE06's isotropic hyperfine couplings were a median of 22% from 9 measured ones. That missed our marks, but beat predicting no change between like cases."], "members": [{"member": "N", "note": "In HSE06's charge +2, +1 and 0 the passivant isn't bonded to N252, as it is in the rest. A level between the two sorts moves the passivant, which may have a barrier. Bare: In HSE06 these atoms have left their sites in the clean stack, by up to 2.4 Å: in charge +1 and 0, N252 and C142. The energies and levels of such a charge include that rearrangement. With the passivant: In HSE06 these atoms have left their sites in the clean stack, by up to 2.4 Å: in charge +2, +1 and 0, N252 and C142. The energies and levels of such a charge include that rearrangement.", "HSE06": 0.96, "HISS": 1.18, "TASK": 0.65, "r²SCAN": 0.59}, {"member": "P", "HSE06": 2.21, "HISS": 2.55, "TASK": 1.9, "r²SCAN": 1.77}], "agreement": {"margin": 0.05, "HISS against HSE06": {"on_each_member's_sign": {"agree": 2, "disagree": 0}, "on_each_pair's_order": {"agree": 1, "disagree": 0}, "mean_difference": 0.28, "mean_absolute_difference_as_percent_of_the_mean_size": 17.7, "mean_absolute_difference_in_changes_between_members_as_percent_of_their_mean_size": 9.6}, "TASK against HSE06": {"on_each_member's_sign": {"agree": 2, "disagree": 0}, "on_each_pair's_order": {"agree": 1, "disagree": 0}, "mean_difference": -0.31, "mean_absolute_difference_as_percent_of_the_mean_size": 19.6, "mean_absolute_difference_in_changes_between_members_as_percent_of_their_mean_size": 0.0}, "r²SCAN against HSE06": {"on_each_member's_sign": {"agree": 2, "disagree": 0}, "on_each_pair's_order": {"agree": 1, "disagree": 0}, "mean_difference": -0.405, "mean_absolute_difference_as_percent_of_the_mean_size": 25.6, "mean_absolute_difference_in_changes_between_members_as_percent_of_their_mean_size": 5.6}}}]}